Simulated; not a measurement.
{"formula": "YCoIn5", "space_group": "P4/mmm", "property": "surface energy and work function", "of": {"face": "(1 1 2)", "termination": "2 In, with YCoIn at 0.28 Å beneath it as cut"}, "method": {"name": "r²SCAN on a slab", "program": "dft", "known_error": "In our r²SCAN tests, work functions were 0.2 eV too low on average and up to 0.7 (37 faces of 16 crystals), and five elements' mean surface energies within 21% of measurement; compounds' are untested."}, "notes": ["The slab has no spin, so any moment that Co would take up at the face is left out.", "The surface stress is rough: in our test on one face of a metal, it went from 0.8 to 1.9 N/m with the mesh and the thickness.", "The cut breaks 15.8 In–In (2.86 to 3.23 Å), 9.5 Y–In (3.21 to 3.23 Å) and 6.3 Co–In (2.69 Å) bonds per nm², for the two new faces together.", "The slab is bare and stoichiometric. A learned potential (PET-OMat) chose its cut and starting positions, from which r²SCAN relaxed it. A reconstruction may have been missed, and no other thickness was tried.", "The remaining notes are on the crystal's structure and ground state.", "r²SCAN puts the magnetic metals Cr, Fe and Co too low in energy beside many of their compounds, so one that has been made can seem unstable, most of all where that element is among its competing phases."], "values": {"surface_energy_J_per_m2": 0.88, "work_function_eV": 4.19, "tensile_surface_stress_averaged_over_directions_N_per_m": 2.1, "outer_atoms_move_out_from_slab_middle_A": {"In": 0.15}}, "structure": {"cell": {"a": 4.545, "c": 7.454}, "sites": [["Y", "1a", 0, 0, 0], ["Co", "1b", 0, 0, 0.5], ["In", "1c", 0.5, 0.5, 0], ["In", "4i", 0, 0.5, 0.3078]], "relaxed_in": "r²SCAN", "starting_structure": "a calculated one from the Materials Project", "slab": {"atoms": 35, "thickness_A": 12.2, "surface_cell": {"a": 6.43, "b": 9.84, "gamma": 90.0}}}, "ground_state": {"method": "r²SCAN", "program": "dft", "energy_above_hull_meV_per_atom": 1, "magnetic_order": "none"}, "run_times": {"this_property": ["The learned potential PET-OMat, first guess at the structure, which DFT may not use (7 atoms): 8 s on 4 vCPUs (Intel Xeon).", "The learned potential PET-OMat, screening and relaxations of candidate slabs, 3 runs (at most 112 atoms): from 40 s (1 face) to 3.7 min (13 faces) on 16 vCPUs (Intel Xeon), summing to 5.0 min.", "r²SCAN relaxation in a fixed cell, 4 runs (cell with vacuum): from 12 s (14 atoms, 64 k-points, 4 steps) to 82 s (42 atoms, 24 k-points, 5 steps) on 16 vCPUs (AMD EPYC), summing to 2.8 min.", "r²SCAN single point, 4 runs: from 26 s (14 atoms, 720 k-points) to 73 s (42 atoms, 48 k-points, cell with vacuum) on 16 vCPUs (AMD EPYC), summing to 3.1 min.", "r²SCAN single point, 4 runs: from 27 s (7 atoms, 1,296 k-points) to 45 s (14 atoms, 144 k-points, cell with vacuum) on 4 vCPUs (AMD EPYC), summing to 2.6 min.", "Together these used 3.1 vCPU-hours.", "These runs were for 4 cuts of its faces together."]}}